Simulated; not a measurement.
{"formula": "CsEu(BH4)3", "space_group": "P2_12_12", "property": "magnetic ordering temperature, exchange couplings and magnons", "method": {"name": "r²SCAN+U (U = 5.4 eV on Eu) linear response, with a classical Monte Carlo", "program": "The DFT code and UppASD 6.0.2", "known_error": "In our tests its ordering temperature was within a fifth of the measured one for two antiferromagnetic insulators of Eu, but up to nearly twice it for two ferromagnetic ones and for MnF₂, and 14 to 41% too low for 9 of 12 insulators of 3d elements."}, "notes": ["These values belong to the calculated collinear order, which may well not be the real one, and another order would have others.", "The spins are turned slightly, with all the electrons free to relax, and the energy is mapped on E = −Σ J e·e over pairs of unit vectors, so a positive J favours parallel spins.", "The response is on a k-mesh of 54 points, with 352 empty bands and a smearing of 0.05 eV.", "The model leaves out anisotropy, which can hold a collinear order against a small gain.", "The Curie–Weiss temperature is much rougher than an ordering temperature, and can have the wrong sign where couplings compete.", "A coupling's neighbours are the number of such pairs that an atom of its first site has, on average.", "With the same couplings, quantum spins S would have mean-field and Curie–Weiss temperatures (S + 1)/S times as large as these classical ones.", "The model leaves out the spins' dipolar energy, which matters where they order at a few kelvin.", "With a U the couplings and magnons may still be too strong. Classical spins order too low, which can hide that in the temperature.", "The remaining notes are on the crystal's structure and ground state.", "r²SCAN can make the volume of a compound of divalent Eu 5% too small.", "r²SCAN puts europium's filled 4f states too high, so the real gap may be much wider than r²SCAN's.", "r²SCAN can choose the wrong magnetic order, or give one to a crystal that really has none."], "caution": "Some of these results are doubtful; see the notes after them.", "structure": {"cell": {"a": 7.811, "b": 8.139, "c": 6.028}, "sites": [["Cs", "2a", 0, 0, 0.0475], ["Eu", "2b", 0, 0.5, 0.4831], ["B", "2b", 0, 0.5, 0.9838], ["B", "4c", 0.19, 0.8121, 0.5653], ["H", "4c", 0.0741, 0.602, 0.0982], ["H", "4c", 0.1062, 0.4292, 0.8691], ["H", "4c", 0.0625, 0.7682, 0.6642], ["H", "4c", 0.1839, 0.2777, 0.323], ["H", "4c", 0.2019, 0.745, 0.3845], ["H", "4c", 0.1799, 0.9608, 0.5391]], "relaxed_in": "r²SCAN", "starting_structure": "a guess, made by putting other elements into another crystal's structure, and relaxing or resizing it with learned potentials"}, "values": {"curie_temperature_K": null, "mean_field_temperature_K": null, "curie_weiss_temperature_K": -0.39, "model_keeps_the_order": false, "magnon_bandwidth_meV": null, "mean_spins_with_what_they_induce_μB": {"Eu": 7.0}, "chief_couplings": [{"pair": "Eu–Eu", "distance_Å": 5.64, "neighbours": 4, "J_meV": 0.06}, {"pair": "Eu–Eu", "distance_Å": 6.03, "neighbours": 2, "J_meV": -0.18}]}, "ground_state": {"method": "r²SCAN", "program": "dft", "energy_above_hull_meV_per_atom": 0, "magnetic_order": "ferromagnetic", "kind_of_order_is_decided_in_this_method": false}, "notes_on_the_results": {"notes": ["In this calculation it is an insulator.", "All of one atom's couplings add up to: Eu −0.10 meV. The model fades them out between 7 and 14 Å, and each sum is of the faded ones, though the chief couplings are given whole. Couplings that aren't listed change these sums markedly.", "Cooled in UppASD, the model ends in another collinear order, 0.34 meV per spin below this order. In that state the Eu–Eu pairs at 6.03 Å that are parallel in this order have a mean cosine of −1.00, and the Eu–Eu pairs at 8.11 Å that are parallel in this order have a mean cosine of −1.00.", "In a classical Monte Carlo (UppASD) the cooled state orders at 1.5 K, against 2.3 K in mean field. Since that state isn't the collinear order that was calculated, neither of its temperatures is given as a value. Couplings from small turns may not hold so far from the calculated order, so they suggest only that turning some spins would lower it.", "In our tests this response put near neighbours' couplings up to about 4 meV too far in favour of the order that it started from. With couplings as weak as these, that can decide whether the order is stable, and raise its temperature and its magnons' energies and speeds.", "The remaining notes are on the crystal's structure and ground state.", "The magnetic order is undecided, since the lowest states are too close to rank with confidence.", "The gap depends on the order: in r²SCAN and on the same k-points, another state, with opposed spins and no net moment, has a gap that is 0.17 eV wider."]}, "run_times": {"this_property": ["r²SCAN+U single point (34 atoms, 48 k-points, spin-polarised, light settings): 7 s on 16 vCPUs (AMD EPYC).", "r²SCAN+U single point with exchange couplings (34 atoms, 54 k-points, spin-polarised): 3.0 min on 16 vCPUs (AMD EPYC).", "UppASD, classical Heisenberg Monte Carlo temperature scan with the model's ground state (2 spins and 64 couplings per cell, supercells of some thousands of spins): 26 s on 16 vCPUs (AMD EPYC).", "Together these used 56 vCPU-minutes."]}}